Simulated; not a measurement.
{"what": "Modifying a surface, as before an etch: added HCl, on a rearranged form of bare β-Ga₂O₃(010)", "coverage": "7 HCl molecules in the cell, which is 5.1 per nm², or 7/2 for each (1×1) cell of the unreconstructed face", "series": "The coverage changes, through 1, 4, 7, 10, 14 and 21 in the cell.", "method": "Plane-wave PAW DFT in our DFT code, with a smooth cutoff centred on 570 eV, a Γ-centred 2×2 mesh, a dipole correction, and Gaussian smearing of 0.02 eV, extrapolated to zero. Slabs and gases were relaxed in r²SCAN+rVV10. RPBE, rev-vdW-DF2 and HSE06 are single points on the r²SCAN+rVV10 structures and lattice, and of those only rev-vdW-DF2 has dispersion. The cell keeps the untreated lattice, so a modified layer can be strained. Energies have no zero-point, thermal or spin–orbit terms, and none is a barrier. Each slab's energy had a search for lower electronic states, spin-polarised ones included (a lighter one in HSE06). Each gas is the lowest of a few shapes, in each functional's own lowest spin, which needn't be the measured ground state.", "starting_surface": "Ga₄₈O₇₂, over 137.4 Å². The slab was cut from the bulk crystal, with 6 planes, of which the lowest 2 are held. Its back is bare and relaxed. All that, and any count in its name, describes the surface as it was first made. A further search with nothing added, on learned potentials and then in DFT, found a rearranged form, which is the start here. Its energy against the first, in eV a cell, is -1.19 in r²SCAN+rVV10, -2.11 in RPBE and -1.30 in rev-vdW-DF2. Back bonds broken: 10 Ga–O. New ones: 14 Ga–O. Atoms other than H, N, O, S and halogens that lie over 1.2 Å from the first places that they best match: 4 Ga (up to 4.7 Å). Its top, from which heights count, lies 1.4 Å above the first form's. A real surface needn't have this form.", "search": "Basin hopping with short anneals, on the learned potentials PET-MAD-XS and PET-MAD-S (1.6), which have no spin, tried 10,671 structures, with the added atoms on the surface, in its bonds and beneath it. From the lowest, 400 more were tried on another learned potential. The lowest from a search that began on the surface as it was first made was a start and a candidate too. The lowest structures at a neighbouring coverage (after a further search) and with other added elements were also tried here, first on a learned potential. The surface's own atoms could move, but none was added or lost. A structure didn't count if a molecule had come off (but for a hydride that hydrogen bonds hold), if two like added atoms had bonded, if one lay among the held atoms, or if it stood over 6 Å above the starting top. DFT calculated 21 of them and relaxed 16, with PET-MAD-S choosing the optimiser's steps. The lowest in this cell needn't be the real surface's form, nor one that it can reach.", "known_errors": "This surface's values haven't been checked against measurements. On elemental metals, r²SCAN+rVV10 overbound 14 measured adatoms by a mean 12% of their bonds (0.41 eV), and RPBE erred by 5%. Against nine measured enthalpies of reactions among main-group gases, the bare electronic energies were off by a mean 2% (0.16 eV) in r²SCAN+rVV10, 8% in RPBE, 5% in rev-vdW-DF2 and 2% in HSE06. Against four of tungsten's fluorides, which also lack spin–orbit coupling, r²SCAN+rVV10 overbound by a mean 7% (0.9 eV). Removal energies haven't been checked against measurements, and aren't etch rates. They can jump by several eV between coverages, with how well the hole heals. Of about 1,600 whose remaining atoms another calculation also reached, a fifth were over 10% lower with the rest in its lowest known form. RPBE's removal energies can be far below the others'. In one test each on Si, TiN and HfO₂, relaxing the slabs in RPBE at its own volume raised them by 1, 5 and 19% (up to 0.65 eV), which closed under a fifth of that difference. A second search, twice as hard and from another seed, ended over 0.05 eV a cell above or below the first in 3 of 78 plain overlayers, and in 33 of 76 rebuilt layers. Those 33 differed by a median 3% of the mean reaction energy (0.04 eV), and four by over 10%. On the same structures and one k-point, VASP differed from our DFT code by a mean 0.7% in both 173 reaction energies (0.01 eV) and 100 removal energies (0.03 eV). Lower structures can still have been missed. A rebuilt layer's shift of levels depends on the structure that its search ended in, which all the methods share. In 76 such layers a second search moved it by a mean 22% (0.24 eV) in r²SCAN+rVV10, and by up to 2 eV, with a change of sign. It moved 78 plain overlayers' shifts by a mean 4%, and seven of those by 0.05 to 0.5 eV.", "lowest_structure_in_r²SCAN+rVV10": "Back bonds broken in the cell: 14. Added atoms that lie beneath a neighbour, other than H on N, O or a halogen: 0. Atoms other than H, N, O, S and halogens that lie over 1.2 Å from the starting places that they best match: 4 Ga (up to 5.0 Å). Still whole: 0 of the 7 HCl. New bonds among the surface's own atoms: 10 Ga–O. These changes count from the rearranged start. Of the back bonds of the surface as it was first made it breaks fewer (none), so some may only undo that rearrangement.", "reaction_energies_eV (negative is downhill)": [{"reaction": "HCl(g) → HCl(surface, split or whole)", "mean_from_the_starting_surface": {"r²SCAN+rVV10": -2.25, "RPBE": -1.26, "rev-vdW-DF2": -1.93, "HSE06": -1.87}, "methods_on_its_sign": "they agree", "mean_from_4_to_7_in_the_cell": {"r²SCAN+rVV10": -1.98, "RPBE": -0.55, "rev-vdW-DF2": -1.65, "HSE06": -1.34}}], "taking_off_an_atom": {"about": "The energy to take one atom of the surface into the gas, alone or with ligands from within 5 Å. PET-MAD-S ranked up to 12 unlike atoms that have enough within that reach, mostly with only their own and the nearest others, and DFT relaxed what the easiest of those left behind. That had no further search, so each value is an upper bound on its reaction's energy in this cell. A lone atom was taken from a modified site. Bonds and moves are net changes, since a like atom can drop into the hole. Only these products were tried.", "from_this_surface": [{"leaves_as": "GaCl₃(g)", "its_unpaired_electrons_in_r²SCAN+rVV10": 0, "energy_eV": {"r²SCAN+rVV10": 4.31, "RPBE": 1.51, "rev-vdW-DF2": 3.57, "HSE06": 2.98}, "methods_on_the_sign": "they agree", "bonds_cut": {"Ga–O": 3, "Ga–Cl": 2}, "its_ligands": "It had 1 of its 3 ligands, and took 2 from other atoms.", "atoms_tried": 12, "largest_move_of_the_rest_Å": 2.95}, {"leaves_as": "H₂O(g)", "its_unpaired_electrons_in_r²SCAN+rVV10": 0, "energy_eV": {"r²SCAN+rVV10": 2.51, "RPBE": 1.23, "rev-vdW-DF2": 2.08, "HSE06": 2.06}, "methods_on_the_sign": "they agree", "bonds_cut": {"Ga–O": 2, "O–H": 1}, "net_bonds_gained_by_the_rest": {"Ga–O": 1}, "its_ligands": "It had 1 of its 2 ligands, and took 1 from other atoms.", "atoms_tried": 12, "largest_move_of_the_rest_Å": 1.22}]}, "the_modified_layer": {"about": "All in r²SCAN+rVV10, as means over each group. For the surface's own atoms, two numbers are the values before and after the modification. Bonds are judged by distance. A back bond joins two of the starting surface's atoms, other than H and terminal groups, and counts as broken once it's 25% longer or another atom has gone into it. ICOHP (more negative for a stronger covalent bond, and not a bond energy) and the bond order ICOBI come from our DFT code's own, still provisional projection, and compare only between bonds of the same elements. Bader's charges are left out where their basins are in doubt. Löwdin's depend on the projection, and show only trends.", "added_atoms": [{"atoms": "6 Cl, bonded to 1 Ga", "height_over_those_Å": 1.95, "Bader_charge_e": -0.62, "Löwdin_charge_e": -0.27, "Cl–Ga": {"length_Å": 2.197, "range_Å": [2.16, 2.25], "ICOHP_eV": -6.58, "ICOBI": 0.82}}, {"atoms": "1 Cl, bonded to 2 Ga", "height_over_those_Å": 1.68, "Bader_charge_e": -0.54, "Löwdin_charge_e": -0.07, "Cl–Ga": {"length_Å": 2.335, "ICOHP_eV": -4.63, "ICOBI": 0.6}}, {"atoms": "7 H, bonded to 1 O", "height_over_those_Å": 0.74, "Bader_charge_e": 0.62, "Löwdin_charge_e": 0.41, "H–O": {"length_Å": 0.984, "range_Å": [0.97, 1.06], "ICOHP_eV": -8.88, "ICOBI": 0.74}}], "lowest_and_highest_added_atom_over_the_starting_top_Å": [-1.29, 0.56], "mean_distance_to_the_nearest_like_added_atom_Å": {"H": 3.76, "Cl": 3.83}, "the_surface's_atoms": [{"atoms": "8 Ga, bonded to 1 Cl of the added atoms", "rise_Å": -0.21, "Bader_charge_e": [1.93, 1.91], "change_of_Löwdin_charge_e": -0.16, "back_bonds_an_atom": {"before": 4.5, "kept": 2.8, "broken": 1.8, "new": {"O": 0.8}}, "kept_back_bonds": {"to": "O", "length_Å": [1.978, 1.917], "ICOHP_eV": [-4.55, -5.04], "ICOBI": [0.495, 0.518]}}, {"atoms": "7 O, bonded to 1 H of the added atoms", "rise_Å": -0.84, "Bader_charge_e": [-1.26, -1.28], "change_of_Löwdin_charge_e": 0.08, "back_bonds_an_atom": {"before": 2.4, "kept": 1.1, "broken": 1.3, "new": {"Ga": 0.9}}, "kept_back_bonds": {"to": "Ga", "length_Å": [1.88, 1.888], "ICOHP_eV": [-5.88, -5.49], "ICOBI": [0.634, 0.555]}}], "broken_back_bonds_in_the_cell": 14}, "levels_eV": {"about": "The edges are the highest filled and lowest empty levels on the mesh, from the vacuum over the top face. The whole slab's are often states of its untreated back, so the upper half's take only levels with a third or more of their weight above about the starting slab's middle, and can jump by 1 eV or more as a level crosses that share. They are a thin slab's, which may be surface states, and aren't the bulk's ionisation energy or electron affinity.", "edges": {"r²SCAN+rVV10": {"before": {"whole_slab": [-7.34, -5.38], "upper_half": [-7.34, -4.66]}, "after": {"whole_slab": [-7.18, -5.02], "upper_half": [-7.96, -4.03]}}, "HSE06": {"before": {"whole_slab": [-8.12, -5.04], "upper_half": [-8.12, -4.31]}, "after": {"whole_slab": [-8.01, -4.68], "upper_half": [-8.64, -3.69]}}}, "rise_of_the_vacuum_level_over_the_held_atoms'_potential": {"r²SCAN+rVV10": -0.31, "RPBE": -0.23, "rev-vdW-DF2": -0.33, "HSE06": -0.31}}, "other_structures": {"others_that_r²SCAN+rVV10_relaxed_to_within_0.01_to_0.2_eV_a_cell": 1, "some_with_other_sites_or_bonds (which needn't be the next lowest)": [{"r²SCAN+rVV10_energy_above_this_one_eV_a_cell": 2.09, "added_atoms": "7 Cl bonded to 1 Ga; 7 H bonded to 1 O. Broken bonds of the surface's own: 0."}]}, "structure": {"about": "Relaxed in r²SCAN+rVV10, in Cartesian Å, and without its 80 deepest atoms.", "cell": [[11.595, 0.0, 0.0], [-2.913, 11.854, 0.0], [0.0, 0.0, 27.0]], "added": ["Cl 4.61 0.09 11.71", "Cl -1.79 11.76 11.70", "Cl -1.07 7.97 11.62", "Cl 3.95 3.89 11.61", "Cl 9.97 3.98 11.49", "Cl 4.37 7.92 11.49", "Cl 5.78 11.84 11.39", "H 2.46 9.95 10.55", "H 0.42 1.87 10.55", "H -0.38 5.60 10.49", "H 3.22 6.25 10.49", "H 6.20 2.29 10.45", "H 8.25 9.57 10.44", "H 7.43 5.96 9.87"], "others": ["Ga 4.25 1.05 9.81", "Ga -1.39 10.80 9.81", "Ga 9.90 1.08 9.72", "Ga 4.57 10.75 9.71", "O 6.01 5.99 9.71", "O -0.04 1.90 9.69", "O 0.03 5.99 9.69", "O 2.81 5.86 9.69", "O 8.47 5.91 9.69", "O 2.89 9.98 9.68", "Ga -0.22 7.93 9.60", "Ga 3.10 3.93 9.60", "O 5.81 2.07 9.60", "O 8.65 9.76 9.59", "O 2.73 2.05 9.58", "O 0.13 9.81 9.58", "Ga 5.54 7.77 9.57", "Ga 8.89 4.05 9.54", "O 5.96 9.61 9.53", "O 8.51 2.21 9.52", "Ga 5.82 4.93 8.24", "O 1.28 8.00 8.24", "O 1.58 3.86 8.24", "O -1.45 11.78 8.23", "O 4.31 0.08 8.23", "Ga 1.39 1.85 8.23", "O 4.40 11.83 8.23", "Ga 1.48 10.02 8.23", "O 10.07 0.01 8.23", "Ga 2.82 6.98 8.21", "Ga 0.05 4.87 8.21", "Ga 8.65 6.98 8.18", "Ga 7.16 1.93 8.18", "Ga 7.29 9.91 8.17", "O 7.37 3.92 8.11", "O 4.24 4.01 8.10", "O -1.36 7.86 8.10", "O 10.05 4.03 8.07", "O 4.40 7.85 8.07", "O 7.10 7.96 8.05"]}, "run_times": ["r²SCAN+rVV10 relaxation of the starting surface in our DFT code, with other functionals' single points, 2 runs (120 atoms): 892 to 924 s each on 16 vCPUs (AMD EPYC, Intel Xeon 6975P-C).", "r²SCAN+rVV10 relaxations of a gas in our DFT code, with other functionals' single points, 3 runs (2 to 4 atoms): 89 to 800 s each on 8 vCPUs (AMD EPYC).", "relaxations with the treatment undone, on the learned potential PET-MAD-S (1.6): 28 s on 16 vCPUs (AMD EPYC 9755).", "HSE06 single points in our DFT code, from r²SCAN+rVV10's states, 2 runs (120 to 134 atoms): 2,570 to 4,871 s each on 32 vCPUs (AMD EPYC 9755, Intel Xeon).", "basin hopping on the learned potentials PET-MAD-XS and PET-MAD-S (1.6), 3 runs (134 atoms): 3,408 to 3,845 s each on 16 vCPUs (AMD EPYC).", "random changes to structures, with no calculation, 2 runs: 8 s each on 4 vCPUs (AMD EPYC, Intel Xeon).", "relaxations with a learned potential, and not DFT, 4 runs (134 atoms): 3 to 28 s each on one shared H100.", "r²SCAN+rVV10 relaxations of a coverage's candidates in our DFT code, with other functionals' single points (134 atoms): 5,057 s on 16 vCPUs (Intel Xeon).", "r²SCAN+rVV10 relaxations of the surfaces that products leave behind, in our DFT code, with other functionals' single points (130 atoms): 5,928 s on 16 vCPUs (Intel Xeon)."]}